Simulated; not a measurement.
{"formula": "CaMg5(CO3)(PO4)3(OH)", "space_group": "P-1", "property": "electric field gradients and quadrupole couplings", "method": {"name": "r²SCAN+rVV10", "program": "dft", "known_error": "In our tests on 74 crystals, 83 quadrupole couplings of various elements lay typically 10% from the measured ones, and within 25% four times in five, though small ones can be far off."}, "notes": ["The gradients are for atoms at rest. Vzz is the tensor's principal value of largest size. A coupling is the size of eQVzz/h, for the isotope's tabulated quadrupole moment Q (Stone, IAEA, INDC(NDS)-0833, 2021). A site's number counts its element's sites in the structure's order.", "Our tests had no ²H. Where water or a CH₃, NH₃ or NH₄ group turns, a measured coupling is an average, and can be far smaller.", "The remaining notes are on the crystal's structure and ground state.", "The gap in r²SCAN+rVV10 is typically 20 to 30% too narrow, by our tests."], "caution": "Some of these results are doubtful; see the notes after them.", "structure": {"cell": {"a": 6.265, "b": 8.637, "c": 10.783, "alpha": 95.47, "beta": 100.9, "gamma": 93.25}, "sites": [["Ca", "2i", 0.1243, 0.3182, 0.0641], ["Mg", "2i", 0.0923, 0.8177, 0.6682], ["Mg", "2i", 0.3097, 0.0363, 0.8997], ["Mg", "2i", 0.3299, 0.8616, 0.4525], ["Mg", "2i", 0.3455, 0.5325, 0.6169], ["Mg", "2i", 0.4102, 0.6484, 0.1825], ["H", "2i", 0.5203, 0.8041, 0.6643], ["C", "2i", 0.1443, 0.4856, 0.3376], ["P", "2i", 0.2023, 0.9706, 0.1714], ["P", "2i", 0.2117, 0.159, 0.6086], ["P", "2i", 0.3701, 0.6691, 0.9258], ["O", "2i", 0.0084, 0.1091, 0.9125], ["O", "2i", 0.0163, 0.819, 0.4663], ["O", "2i", 0.0289, 0.5797, 0.6367], ["O", "2i", 0.146, 0.5257, 0.2268], ["O", "2i", 0.1635, 0.1277, 0.2415], ["O", "2i", 0.2025, 0.0476, 0.7105], ["O", "2i", 0.2193, 0.5743, 0.9942], ["O", "2i", 0.2353, 0.7942, 0.8637], ["O", "2i", 0.3012, 0.8531, 0.2623], ["O", "2i", 0.3213, 0.507, 0.4221], ["O", "2i", 0.3285, 0.317, 0.6715], ["O", "2i", 0.3435, 0.0892, 0.5139], ["O", "2i", 0.3698, 0.0087, 0.0889], ["O", "2i", 0.3789, 0.7626, 0.6161], ["O", "2i", 0.4396, 0.2655, 0.9623], ["O", "2i", 0.4725, 0.5746, 0.8274]], "relaxed_in": "r²SCAN+rVV10", "starting_structure": "a measured one from the Crystallography Open Database"}, "values": {"sites": {"Ca": {"Vzz_1e21_V_per_m2": -3.04, "asymmetry": 0.75, "isotope": "43Ca", "quadrupole_coupling_size_MHz": 3.0, "highest_NQR_line_MHz": 0.604}, "Mg1": {"Vzz_1e21_V_per_m2": 1.39, "asymmetry": 0.65, "Vzz_axis": "at 76° to its shortest bond (to O)", "isotope": "25Mg", "quadrupole_coupling_size_MHz": 6.69, "highest_NQR_line_MHz": 1.88}, "Mg2": {"Vzz_1e21_V_per_m2": 0.97, "asymmetry": 0.67, "Vzz_axis": "at 81° to its shortest bond (to O)", "isotope": "25Mg", "quadrupole_coupling_size_MHz": 4.67, "highest_NQR_line_MHz": 1.3}, "Mg3": {"Vzz_1e21_V_per_m2": 2.13, "asymmetry": 0.21, "Vzz_axis": "towards a neighbouring O", "isotope": "25Mg", "quadrupole_coupling_size_MHz": 10.2, "highest_NQR_line_MHz": 3.04}, "Mg4": {"Vzz_1e21_V_per_m2": -2.47, "asymmetry": 0.61, "Vzz_axis": "towards a neighbouring O", "isotope": "25Mg", "quadrupole_coupling_size_MHz": 11.9, "highest_NQR_line_MHz": 3.36}, "Mg5": {"Vzz_1e21_V_per_m2": 0.77, "asymmetry": 0.73, "Vzz_axis": "at 55° to its shortest bond (to O)", "isotope": "25Mg", "quadrupole_coupling_size_MHz": 3.69, "highest_NQR_line_MHz": 1.02}, "H": {"Vzz_1e21_V_per_m2": 4.06, "asymmetry": 0.03, "isotope": "2H", "quadrupole_coupling_size_MHz": 0.281, "highest_NQR_line_MHz": 0.212}, "C": {"Vzz_1e21_V_per_m2": 3.23, "asymmetry": 0.06}, "P1": {"Vzz_1e21_V_per_m2": 0.75, "asymmetry": 0.96}, "P2": {"Vzz_1e21_V_per_m2": -0.54, "asymmetry": 0.88}, "P3": {"Vzz_1e21_V_per_m2": 1.54, "asymmetry": 0.21}, "O1": {"Vzz_1e21_V_per_m2": 9.34, "asymmetry": 0.39, "isotope": "17O", "quadrupole_coupling_size_MHz": 5.78, "highest_NQR_line_MHz": 1.69}, "O2": {"Vzz_1e21_V_per_m2": 8.68, "asymmetry": 0.28, "isotope": "17O", "quadrupole_coupling_size_MHz": 5.37, "highest_NQR_line_MHz": 1.59}, "O3": {"Vzz_1e21_V_per_m2": -13.7, "asymmetry": 0.92, "isotope": "17O", "quadrupole_coupling_size_MHz": 8.47, "highest_NQR_line_MHz": 2.27}, "O4": {"Vzz_1e21_V_per_m2": 11.8, "asymmetry": 1.0, "isotope": "17O", "quadrupole_coupling_size_MHz": 7.31, "highest_NQR_line_MHz": 1.94}, "O5": {"Vzz_1e21_V_per_m2": 9.07, "asymmetry": 0.15, "isotope": "17O", "quadrupole_coupling_size_MHz": 5.62, "highest_NQR_line_MHz": 1.68}, "O6": {"Vzz_1e21_V_per_m2": 9.27, "asymmetry": 0.43, "isotope": "17O", "quadrupole_coupling_size_MHz": 5.74, "highest_NQR_line_MHz": 1.67}, "O7": {"Vzz_1e21_V_per_m2": 8.15, "asymmetry": 0.13, "isotope": "17O", "quadrupole_coupling_size_MHz": 5.05, "highest_NQR_line_MHz": 1.51}, "O8": {"Vzz_1e21_V_per_m2": 8.99, "asymmetry": 0.23, "isotope": "17O", "quadrupole_coupling_size_MHz": 5.56, "highest_NQR_line_MHz": 1.65}, "O9": {"Vzz_1e21_V_per_m2": 9.0, "asymmetry": 0.61, "isotope": "17O", "quadrupole_coupling_size_MHz": 5.57, "highest_NQR_line_MHz": 1.57}, "O10": {"Vzz_1e21_V_per_m2": 11.6, "asymmetry": 0.86, "isotope": "17O", "quadrupole_coupling_size_MHz": 7.2, "highest_NQR_line_MHz": 1.95}, "O11": {"Vzz_1e21_V_per_m2": 9.02, "asymmetry": 0.28, "isotope": "17O", "quadrupole_coupling_size_MHz": 5.59, "highest_NQR_line_MHz": 1.65}, "O12": {"Vzz_1e21_V_per_m2": 8.22, "asymmetry": 0.32, "isotope": "17O", "quadrupole_coupling_size_MHz": 5.09, "highest_NQR_line_MHz": 1.5}, "O13": {"Vzz_1e21_V_per_m2": 8.85, "asymmetry": 0.31, "isotope": "17O", "quadrupole_coupling_size_MHz": 5.48, "highest_NQR_line_MHz": 1.61}, "O14": {"Vzz_1e21_V_per_m2": 12.0, "asymmetry": 0.11, "isotope": "17O", "quadrupole_coupling_size_MHz": 7.45, "highest_NQR_line_MHz": 2.23}, "O15": {"Vzz_1e21_V_per_m2": 8.7, "asymmetry": 0.23, "isotope": "17O", "quadrupole_coupling_size_MHz": 5.39, "highest_NQR_line_MHz": 1.6}, "O16": {"Vzz_1e21_V_per_m2": 8.83, "asymmetry": 0.07, "isotope": "17O", "quadrupole_coupling_size_MHz": 5.46, "highest_NQR_line_MHz": 1.64}}}, "ground_state": {"method": "r²SCAN+rVV10", "program": "dft", "energy_above_hull_meV_per_atom": 0, "magnetic_order": "none"}, "notes_on_the_results": {"notes": ["Where the asymmetry is near 1, Vzz's sign and axis say little."]}, "run_times": {"this_property": ["r²SCAN+rVV10 single point with electric field gradients (54 atoms, 72 k-points): 42 s on 16 vCPUs (AMD EPYC)."]}}